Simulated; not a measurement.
{"formula": "Sr2IrNbO6", "space_group": "Fm-3m", "property": "electric field gradients and quadrupole couplings", "method": {"name": "r²SCAN", "program": "dft", "known_error": "In our tests on 74 crystals, 83 quadrupole couplings of various elements lay typically 10% from the measured ones, and within 25% four times in five, though small ones can be far off."}, "notes": ["The gradients are for atoms at rest. Vzz is the tensor's principal value of largest size. A coupling is the size of eQVzz/h, for the isotope's tabulated quadrupole moment Q (Stone, IAEA, INDC(NDS)-0833, 2021).", "Spin–orbit coupling is left out, which can move the gradients at and beside Ir. In our tests it moved some heavy elements' by next to nothing, and Bi's in Bi₂Se₃ by over half.", "The remaining notes are on the crystal's structure and ground state.", "In our tests on compounds of Rh, Ir, Pd, Pt or Au with oxygen or a halogen, the gap in r²SCAN was typically 30 to 50% narrower than HSE06's, which may itself be too wide.", "With spin–orbit coupling a gap in r²SCAN is usually too narrow, so it needn't be nearer the real one than the gap without."], "structure": {"cell": {"a": 7.977}, "sites": [["Sr", "8c", 0.25, 0.25, 0.25], ["Ir", "4a", 0, 0, 0], ["Nb", "4b", 0.5, 0.5, 0.5], ["O", "24e", 0.2531, 0, 0]], "relaxed_in": "r²SCAN", "starting_structure": "a calculated one from the Open Quantum Materials Database"}, "values": {"sites": {"Sr": {"Vzz_1e21_V_per_m2": 0.0}, "Ir": {"Vzz_1e21_V_per_m2": 0.0}, "Nb": {"Vzz_1e21_V_per_m2": 0.0}, "O": {"Vzz_1e21_V_per_m2": 7.1, "asymmetry": 0.0, "Vzz_axis": "along ⟨100⟩ (along its bonds to Ir and Nb)", "isotope": "17O", "quadrupole_coupling_size_MHz": 4.4, "highest_NQR_line_MHz": 1.32}}}, "ground_state": {"method": "r²SCAN", "program": "dft", "energy_above_hull_meV_per_atom": 13, "magnetic_order": "none"}, "notes_on_the_results": {"notes": ["Among the atoms of O, Vzz lies along 3 different directions.", "By Löwdin's projections, O's p orbital along the axis of Vzz holds 1.54 electrons, and the two across it 1.72 each on average. These counts move charge from anions to cations, so they compare only between sites with like neighbours, and to about 0.03 electron. In our tests an imbalance of under 0.2 electron followed the gradient poorly."]}, "run_times": {"this_property": ["r²SCAN single point with electric field gradients (10 atoms, 7×7×7 k-mesh): 6 s on 4 vCPUs (AMD EPYC).", "r²SCAN single point (10 atoms, 7×7×7 k-mesh): 6 s on 4 vCPUs (AMD EPYC).", "Together these used 48 vCPU-seconds."]}}